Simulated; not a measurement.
{"formula": "Ca4PrO(BO3)3", "space_group": "Cm", "property": "surface energy and band edges", "of": {"face": "(1 3 0)", "terminations": ["O (out of CaO), with CaPr at 0.77 Å beneath it as cut", "Ca (out of CaO), with O at 0.17 Å beneath it as cut"]}, "method": {"name": "r²SCAN on a slab", "program": "our DFT code"}, "notes": ["The cut shares one plane's atoms unevenly between the two sides, and a face that ends in a whole plane can have very different values.", "The cut breaks 17.3 Ca–O (2.29 to 2.95 Å) and 1.9 Pr–O (2.48 Å) bonds per nm², for the two new faces together.", "The slab's two sides differ, so its energy and stress are their means, and any pair of numbers is in the order of the terminations.", "The slab is bare and stoichiometric. A learned potential (PET-OMat) chose its cut.", "The remaining notes are on the crystal's structure and ground state.", "Pr is calculated as trivalent, with its 4f electrons held in the core, so their moment and levels are left out. Its PAW file is pslibrary's, regenerated with an added f projector that was set by agreement with VASP.", "Pr's filled 4f level can really lie above the anions' bands, and narrow the gap greatly.", "The gap in r²SCAN is usually too narrow, unless a real 4f level lies inside it."], "caution": "Some of these results are doubtful; see the notes after them.", "structure": {"cell": {"a": 8.139, "b": 16.001, "c": 3.617, "beta": 101.4}, "sites": [["Ca", "4b", 0, 0.1139, 0], ["Ca", "4b", 0.1275, 0.3184, 0.336], ["Pr", "2a", 0.3548, 0, 0.6662], ["B", "2a", 0.7399, 0, 0.3753], ["B", "4b", 0.3122, 0.1953, 0.7572], ["O", "2a", 0.1744, 0, 0.0841], ["O", "2a", 0.5671, 0, 0.277], ["O", "4b", 0.1587, 0.8308, 0.5583], ["O", "4b", 0.325, 0.4251, 0.4242], ["O", "4b", 0.3237, 0.27, 0.9473], ["O", "4b", 0.4537, 0.1467, 0.7606]], "relaxed_in": "r²SCAN", "starting_structure": "a measured one from the Crystallography Open Database", "slab": {"atoms": 90, "thickness_A": 22.2, "surface_cell": {"a": 3.62, "b": 14.45, "gamma": 85.2}}}, "values": {"mean_surface_energy_J_per_m2": null, "ionisation_energy_eV": null, "electron_affinity_eV": null}, "ground_state": {"method": "r²SCAN", "program": "our DFT code", "energy_above_hull_meV_per_atom": 0, "magnetic_order_without_4f_moments": "none"}, "notes_on_the_results": {"notes": ["As cut, the slab has an electric field inside, from a polar cut or from charge that passes between its sides, and it wasn't relaxed. Another termination of this face needn't have one. Such a field tilts a slab's levels, and makes its energy depend on its thickness. So its figures are unreliable, and none is given as a value."], "on_the_method": {"known_error": "None applies, since it gives no value."}}, "run_times": {"this_property": ["The learned potential PET-OMat, first guess at the structure, which DFT may not use (18 atoms): 10 s on 4 vCPUs (AMD EPYC).", "The learned potential PET-OMat, screening and relaxations of candidate slabs, 6 runs (at most 128 atoms): from 1.9 min (1 face) to 12 min (13 faces) on 16 vCPUs (AMD EPYC), summing to 32 min.", "Our DFT code, r²SCAN single point, 20 runs: from 31 s (18 atoms, 931 k-points) to 8.0 min (108 atoms, 42 k-points, cell with vacuum) on 16 vCPUs (AMD EPYC), summing to 47 min.", "Our DFT code, r²SCAN single point, 6 runs (18 atoms): from 20 s (63 k-points) to 56 s (72 k-points) on 4 vCPUs (Intel Xeon), summing to 4.1 min.", "Our DFT code, r²SCAN single point with band energies, 2 runs (18 atoms, bands at 1 k-point): 13 s (24 k-points) and 18 s (45 k-points) on 4 vCPUs (Intel Xeon).", "Our DFT code, HSE06 single point with band energies (18 atoms, 24 k-points, bands at 1 k-point): 54 s on 16 vCPUs (AMD EPYC).", "Together these used 22 vCPU-hours.", "These runs were for 8 cuts of its faces together."]}}